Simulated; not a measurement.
{"formula": "TbTaO4", "space_group": "C2/c", "property": "point defect", "of": {"defect": "W on Ta's site"}, "method": {"name": "DD-RSH-CAM supercell at one k-point, with the atoms held where r²SCAN left them after a search in PBEsol, and corrected for its size", "program": "VASP 6.6.1, with our DFT code for the band gap and the permittivities, and pydefect 0.10.1 for the correction", "known_error": "Seventeen donors' levels were 0.19 eV from measured ones on average, but the six deeper than 0.1 eV were 0.4 off and the worst 1.7."}, "notes": ["Charges from +1 to −3 were calculated, in a supercell of 60 atoms whose images lie 9.9 Å apart. There, at one mean-value k-point, away from Γ, VASP relaxed 19 defect structures with PBEsol, and then, with r²SCAN, the best at each charge that the defect held. A relaxation stops, often at its first step in the second functional, once it is predicted to gain under 4 meV more in the first or 8 meV in the second, and that gain is counted. One that runs out of steps may have up to 50 meV left. The size correction (after Kumagai and Oba) uses a static permittivity of 13 to 30 by axis.", "Where W has a partly filled d or f shell, its levels are less sure, since its structures and spins come from semilocal functionals, and a hybrid too can misplace such a shell.", "Each charge's spin was chosen at a k-point that splits degenerate levels, and in PBEsol unless another came close there, so a higher one may be the true one. Only the nearest neighbours are listed, so longer bonds may be left out.", "Spin–orbit coupling is left out, though it is strong in the 5d shell of W, so any level or spin that involves that shell is less sure.", "The remaining notes are on the crystal's structure and ground state.", "Tb is calculated as trivalent, with its 4f electrons held in the core, so their moment and levels are left out. Its PAW file is pslibrary's, regenerated with an added f projector that was set by agreement with VASP.", "Tb's filled 4f level can really lie above the anions' bands, and narrow the gap greatly.", "The gap in r²SCAN is usually too narrow, unless a real 4f level lies inside it.", "The ground state's values with spin–orbit coupling are our DFT code's without it, plus the changes that VASP finds in r²SCAN, since our DFT code can't add it with our PAW files that hold 4f electrons in the core."], "caution": "Some of these results are doubtful; see the notes after them.", "structure": {"cell": {"a": 7.01, "b": 10.995, "c": 5.07, "beta": 130.61}, "sites": [["Tb", "4e", 0, 0.1313, 0.25], ["Ta", "4e", 0, 0.6017, 0.25], ["O", "8f", 0.1564, 0.2905, 0.6602], ["O", "8f", 0.2421, 0.4686, 0.21]], "relaxed_in": "r²SCAN", "starting_structure": "a calculated one from the Materials Project"}, "values": {"host_band_gap_eV": 6.97, "stable_charges": [1, 0, -1, -3], "transition_levels": [{"charges": "+1/0", "above_valence_band_eV": 4.25, "below_conduction_band_eV": 2.72}, {"charges": "0/-1", "above_valence_band_eV": 5.05, "below_conduction_band_eV": 1.92}, {"charges": "-1/-3", "above_valence_band_eV": 6.45, "below_conduction_band_eV": 0.52}]}, "ground_state": {"method": "r²SCAN", "program": "our DFT code", "energy_above_hull_meV_per_atom": 0, "magnetic_order_without_4f_moments": "none"}, "notes_on_the_results": {"notes": ["VASP then ran DD-RSH-CAM on five of the defect's structures and on the perfect cell, with the atoms held. Those are the states that were stable in r²SCAN or might become so, with any other spin that lay lowest in PBEsol but that neither of the two could hold, and the hybrid hasn't tested any other charge. The valence-band top is the perfect cell's highest level, moved by r²SCAN's step from its k-point to the true top, and the gap of 7.0 eV is DD-RSH-CAM's by our DFT code. These values leave out spin–orbit coupling, which narrows the ground state's gap by 0.04 eV. The 4f electrons of Tb are held in the core, so any band edge, level or trapping that they would bring is left out. DD-RSH-CAM's share of exact exchange falls from 100% at short range to 23% at long range, which is the inverse of the crystal's electronic permittivity, and is half way between at 0.3 Å. Where a band edge is made of d levels whose shell isn't full, DD-RSH-CAM's gap can be far too wide: by 1 to 3 eV in the monoxides from MnO to NiO (Liu et al., 2020, J. Phys.: Condens. Matter 32, 015502). In our tests it is 0.7 eV too wide in TiO₂, whose shell is empty, and in LiCoO₂, whose cobalt has no moment, it is 6.5 eV where HSE06 gives 4.2.", "As the Fermi level rises through the gap, the defect's charge goes from +1 to 0, then −1, then −3. (+1/0) lies 4.25 eV above the valence-band top and 2.72 eV below the conduction-band bottom. (0/−1) lies 5.05 eV above the valence-band top and 1.92 eV below the conduction-band bottom. (−1/−3) lies 6.45 eV above the valence-band top and 0.52 eV below the conduction-band bottom. It takes more than one electron at once (negative U), and there the charge −2 lies 0.12 eV higher.", "Counting from the valence-band top, the study from r²SCAN's energies, in HSE06's gap of 5.7 eV, has (+1/0) at 3.90 eV; (0/−1) at 4.60 eV; (−1/−3) at 5.43 eV. That puts (+1/0) 1.81 eV, (0/−1) 1.10 eV and (−1/−3) 0.28 eV below HSE06's conduction-band bottom.", "At a charge of +1, it has 4 O at 1.79 to 1.87 Å, where Ta had 4 O at 1.86 to 1.94 Å. At a charge of 0, with one unpaired electron and 88% of the atoms' spin on one W, it has 4 O at 1.86 to 1.92 Å, where Ta had 4 O at 1.86 to 1.94 Å. At a charge of −1, with two unpaired electrons and 89% of the atoms' spin on one W, it has 6 O at 1.94 to 2.33 Å, where Ta had 6 O at 1.86 to 2.35 Å. At a charge of −3, it has 5 O at 1.92 to 2.26 Å, where Ta had 5 O at 1.86 to 2.35 Å, and lies 0.4 Å off the site.", "At a charge of −2, DD-RSH-CAM leaves a force of 0.9 eV/Å, net of any in the perfect cell, on an atom of a localised state that misses being stable by 0.12 eV, so that state might gain up to some tenths of an eV by relaxing.", "In the study in r²SCAN, the last electron at a charge of −3 is bound hardly more deeply, if at all, than one that traps itself in the perfect crystal, which gains 0.62 eV with its self-interaction avoided. So it may belong or pass to the host, and that charge may not be stable.", "Another form of this crystal is 4 meV per atom lower, so this one may be unstable to a distortion that this supercell can't hold."]}, "run_times": {"this_property": ["Our DFT code, r²SCAN DFPT permittivity and Born charges with their ground state (12 atoms, 75 k-points, 144-point k-mesh for the field's response in a reduced basis, 672-point k-mesh for the sum of the electric susceptibility): 5.8 min on 4 vCPUs (Intel Xeon Platinum 8488C).", "Our DFT code, RPA@r²SCAN dielectric matrix at one q-point with its ground state (12 atoms, 4 k-points, 1,331 empty bands, 150 eV screening cutoff): 16 s on 16 vCPUs (AMD EPYC).", "Our DFT code, DD-RSH-CAM single point (12 atoms, 45 k-points): 34 s on 16 vCPUs (Intel Xeon).", "Our DFT code, DD-RSH-CAM's screened stand-in single point with band energies (12 atoms, 45 k-points, bands at 5 k-points): 1.8 min on 16 vCPUs (Intel Xeon).", "Our DFT code, r²SCAN single point (12 atoms, 75 k-points): 6 s on 4 vCPUs (AMD EPYC).", "Our DFT code, HSE06 single point with band energies (12 atoms, 45 k-points, bands at 5 k-points): 50 s on 16 vCPUs (AMD EPYC).", "Our DFT code, r²SCAN single point with band energies (12 atoms, 128 k-points, bands at 4 k-points): 6 s on 4 vCPUs (AMD EPYC).", "Our DFT code, r²SCAN DFPT Γ-point phonons, permittivity and Born charges with their ground state (12 atoms, 75 k-points, 144-point k-mesh for the field's response in a reduced basis, 672-point k-mesh for the sum of the electric susceptibility): 3.7 min on 16 vCPUs (AMD EPYC).", "pydefect, finite-size charge corrections, 25 runs: 2 s each on 4 vCPUs, summing to 50 s.", "Its runs, timed or not, include those on the perfect crystal, and the semilocal search for the defect's structures."]}}